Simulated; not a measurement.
{"formula": "PuO2(NO3)", "space_group": "Imm2", "property": "orbital make-up of the electronic states", "method": {"name": "r²SCAN+rVV10, with Löwdin's projections of the states", "program": "our DFT code", "known_error": "In our tests on 61 crystals, our DFT code and VASP agreed within 0.05 eV on a centre and 1 point on a share nine times in ten, but another choice of orbitals often changes a share by 10 to 60% of itself, and typically moves a centre by 0.1 eV, or by 0.3 for an early metal's d and 0.7 for a metal's p."}, "notes": ["Our DFT code projects the states on free atoms' orbitals, made orthogonal by Löwdin's method, and our own script averages over energy, so counts and shares are approximate.", "A shell's centre is the mean energy of the middle 80% of its filled states, over all its element's atoms, and its marks are the means around their 10% and 90% points. Its count includes its share of the bonds, so a formally empty shell has one too.", "Energies are from the valence-band top, and states are counted down to −12 eV. A shell may have gaps between its marks, so its centre is a mean and needn't be a level. Weight in a distant band can pull a mark far out, and the centre too.", "In reality the 5f states of Pu are much changed by spin–orbit coupling and by correlation, which are left out, so their figures are only a rough guide.", "The shares of the highest filled and the lowest empty state are means over any states that are degenerate with them. Those within 0.3 eV can differ, since a flatter band nearby can outweigh that state.", "The rest of the states lies in shells that aren't named, such as most elements' outer s, or in no orbital, as between the atoms. Most metals' empty p shells aren't projected on, so their neighbours' counts and shares take in part of that weight.", "The d shell of Pu is wide enough to take in part of the neighbours' states, so its weight in the filled states can be too high.", "The remaining notes are on the crystal's structure and ground state.", "A partly filled 5f shell has several states in r²SCAN, and a calculation can end in one that is up to 0.1 eV per atom above the lowest, with another gap and another ranking of the magnetic orders.", "r²SCAN puts the filled 5f levels of plutonium too high and the empty ones too low, so the real gap may be much wider than r²SCAN's, as it was by 1.5 to 2 eV in our tests of three dioxides.", "With spin–orbit coupling a gap in r²SCAN+rVV10 is usually too narrow, so it needn't be nearer the real one than the gap without.", "r²SCAN+rVV10 can choose the wrong magnetic order, or give one to a crystal that really has none."], "caution": "Some of these results are doubtful; see the notes after them.", "values": {"filled_shells": {"Pu 6d": {"electrons_per_atom": 1.3, "centre_eV": -4.57, "lower_mark_eV": -9.0, "upper_mark_eV": -3.5}, "Pu 5f": {"electrons_per_atom": 5.2, "centre_eV": -1.19, "lower_mark_eV": -3.5, "upper_mark_eV": 0.0}, "N 2p": {"electrons_per_atom": 1.8, "centre_eV": -10.32, "lower_mark_eV": -10.5, "upper_mark_eV": -9.9}, "O 2p": {"electrons_per_atom": 4.2, "centre_eV": -4.52, "lower_mark_eV": -9.3, "upper_mark_eV": -3.2}}, "shares_within_0.3_eV_of_the_valence_band_top_percent": {"Pu 5f": 98, "O 2p": 1, "the rest": 1}, "shares_within_0.3_eV_of_the_conduction_band_bottom_percent": {"O 2p": 55, "N 2p": 39, "Pu 6d": 2, "Pu 5f": 2, "the rest": 2}, "shares_of_the_highest_filled_state_percent": {"Pu 5f": 98, "O 2p": 1, "the rest": 1}, "shares_of_the_lowest_empty_state_percent": {"O 2p": 58, "N 2p": 34, "Pu 5f": 1, "the rest": 7}}, "structure": {"cell": {"a": 4.985, "b": 8.842, "c": 4.453}, "sites": [["Pu", "2a", 0, 0, 0], ["N", "2b", 0, 0.5, 0.123], ["O", "2b", 0, 0.5, 0.4068], ["O", "4c", 0.279, 0, 0.4946], ["O", "4d", 0, 0.1988, 0.9979]], "relaxed_in": "r²SCAN+rVV10", "starting_structure": "a calculated one from the Alexandria database"}, "ground_state": {"method": "r²SCAN+rVV10", "program": "our DFT code", "energy_above_hull_meV_per_atom": 0, "magnetic_order": "antiferromagnetic"}, "notes_on_the_results": {"notes": ["What a shell has below the lowest energy that is counted, as in the 2s bands of N, O and F, is left out, so its count can be short. That limit may run through a band here, so the marks and centres of N 2p may depend on it.", "The remaining notes are on the crystal's structure and ground state.", "The ground state's moments on plutonium are the spins alone, without the orbital moments that spin–orbit coupling brings. The real moments on plutonium, and their order, may be quite different, or they may vanish."]}, "run_times": {"this_property": ["Our DFT code, r²SCAN+rVV10 single point with density of states (14 atoms, 7×7×7 k-mesh, 14×14×14 k-mesh for the density of states, spin-polarised): 5.8 min on 16 vCPUs (Intel Xeon)."]}}